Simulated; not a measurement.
{"formula": "AuCrS2", "space_group": "R-3m", "property": "magnetic ordering temperature, exchange couplings and magnons", "method": {"name": "r²SCAN fit to collinear orders' energies, with a classical Monte Carlo", "program": "The DFT code and UppASD 6.0.2", "known_error": "On insulators in our tests, it came within a quarter of the measured ordering temperature for 8 of 17, and was mostly too high."}, "notes": ["The couplings are from the energies of collinear orders, with the relaxed crystal held. 14 runs were made, in cells of up to 16 atoms. The k-meshes have 32 to 100 points.", "The Curie–Weiss temperature is much rougher than an ordering temperature, and can have the wrong sign where couplings compete.", "A coupling's neighbours are the number of such pairs that an atom of its first site has, on average.", "With the same couplings, quantum spins S would have mean-field and Curie–Weiss temperatures (S + 1)/S times as large as these classical ones.", "For Cr, Mn, Fe and Ni, r²SCAN's couplings are about 1.2 to 2.2 times too strong (judging by Alaei et al., arXiv:2504.15764). Classical spins order too low, which partly hides that in the temperature.", "The values leave out spin–orbit coupling.", "The remaining notes are on the crystal's structure and ground state.", "With spin–orbit coupling a gap in r²SCAN is usually too narrow, so it needn't be nearer the real one than the gap without.", "r²SCAN can choose the wrong magnetic order, or give one to a crystal that really has none."], "caution": "Some of these results are doubtful; see the notes after them.", "values": {"neel_temperature_K": null, "mean_field_temperature_K": 122, "curie_weiss_temperature_K": 86, "model_keeps_the_order": true, "magnon_bandwidth_meV": 36, "fastest_magnon_speed_km_per_s": 3.4, "mean_spins_with_what_they_induce_μB": {"Cr": 3.0}, "chief_couplings": [{"pair": "Cr–Cr", "distance_Å": 3.54, "neighbours": 6, "spins": "parallel", "J_meV": 6.19}, {"pair": "Cr–Cr", "distance_Å": 7.08, "neighbours": 6, "spins": "parallel", "J_meV": -1.71}, {"pair": "Cr–Cr", "distance_Å": 7.4, "neighbours": 6, "spins": "opposed", "J_meV": -0.79}]}, "structure": {"cell": {"a": 3.539, "c": 21.336}, "sites": [["Au", "3a", 0, 0, 0], ["Cr", "3b", 0, 0, 0.5], ["S", "6c", 0, 0, 0.1077]], "relaxed_in": "r²SCAN", "starting_structure": "a measured one from the Crystallography Open Database"}, "measured": ["The measured magnetic order is antiferromagnetic, in double stripes within the Cr layers, at low temperature (quoted by Ushakov et al., arXiv:1210.1337, 2012).", "The measured Néel temperature is 47 K (quoted by Kanematsu et al., arXiv:2104.03471, 2021).", "A real order can be non-collinear, or repeat over a longer distance than any of the few arrangements that are calculated."], "ground_state": {"method": "r²SCAN", "program": "dft", "energy_above_hull_meV_per_atom": 0, "magnetic_order": "antiferromagnetic"}, "notes_on_the_results": {"notes": ["They are fitted to E = −Σ J e·e over pairs of unit vectors, so a positive J favours parallel spins. There are 4 couplings, out to 7.4 Å, which take in those of longer bonds. Of the couplings, 1 is too small to tell from none, and taken as none. The fit misses the energies by 0.78 meV per spin, where those energies span 28 meV per spin. So large a misfit could hide weak couplings that matter, so the results are rough.", "All of one atom's couplings add up to: Cr +31.6 meV. In such a sum each counts as positive where it favours this order. In the model, parallel spins lie 4.7 meV per spin above this order, with the structure held.", "Cooled in UppASD, the model ends in a spiral or canted state, 0.02 meV per spin below this order. That gain is only 0.1% of the cooled state's energy. In that state the Cr–Cr pairs at 3.54 Å that are parallel in this order have a mean cosine of +0.96, and the Cr–Cr pairs at 7.08 Å that are parallel in this order have a mean cosine of +0.85. That is so near to this order that it counts as the same.", "In a classical Monte Carlo (UppASD) it orders at 61 K, against 122 K in mean field. In one direction the order has next to no stiffness, so the Monte Carlo's figure depends much on the shape of the sample that was simulated, and isn't given as a value.", "The magnons are from linear spin-wave theory without anisotropy. The long waves' speed in the slowest direction couldn't be settled.", "The remaining notes are on the crystal's structure and ground state.", "Without a U, the gap in r²SCAN of a compound with moments on an open d shell can be several times too narrow."]}, "run_times": {"this_property": ["r²SCAN single point, 14 runs (spin-polarised): from 8 s (8 atoms, 100 k-points) to 61 s (16 atoms, 48 k-points) on 4 vCPUs (AMD EPYC), summing to 4.0 min.", "UppASD, classical Heisenberg Monte Carlo temperature scan with the model's ground state and spin waves (2 spins and 18 couplings per cell, supercells of some thousands of spins): 27 s on 16 vCPUs (Intel Xeon).", "Together these used 23 vCPU-minutes."]}}